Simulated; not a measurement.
{"material": "amorphous Ni₅₁Ta₄₉", "nominal_atomic_percent": {"Ni": 51.0, "Ta": 49.0}, "how_its_cells_were_made": "The learned potential PET-MAD-S 1.6 cooled 6 melts of about 100 atoms (starting temperature 2200 to 2400 K) at 17 to 19 K/ps, with its pressure corrected to DFT's, to 45% of their starting temperature, and then to 300 K in a few ps. VASP, in r²SCAN at one k-point, without spin, then relaxed each glass's atoms and volume at 0 K. So fast a quench leaves more disorder than a real glass has, and the composition may really crystallise or unmix.", "cell": "Number 3 of 6. One cell's values scatter about the glass's.", "atoms_in_the_cell": {"Ni": 50, "Ta": 48}, "structure": {"method": "A learned potential's quench, relaxed in r²SCAN by VASP.", "cubic_cell_side_angstrom": 11.189, "positions_angstrom": {"Ni": [[3.12, 8.83, 11.13], [0.55, 1.37, 9.77], [7.2, 4.67, 2.65], [4.32, 0.98, 7.21], [3.23, 8.17, 2.42], [5.94, 5.91, 10.97], [8.71, 11.04, 8.97], [5.37, 7.45, 7.1], [6.68, 10.82, 1.64], [7.55, 3.74, 4.69], [3.91, 5.5, 7.61], [10.38, 5.52, 0.35], [1.76, 5.01, 11.09], [11.14, 3.55, 10.45], [5.56, 10.98, 10.57], [0.16, 9.34, 6.48], [2.4, 3.35, 4.01], [8.76, 1.46, 7.32], [8.16, 8.76, 2.06], [5.32, 3.22, 7.85], [11.17, 7.03, 9.82], [10.11, 10.67, 4.77], [2.4, 5.89, 3.22], [4.16, 1.73, 9.5], [2.39, 2.51, 0.14], [2.33, 7.03, 9.84], [5.64, 4.06, 1.07], [9.72, 2.37, 1.02], [6.94, 8.52, 5.56], [3.29, 10.11, 3.87], [4.93, 5.84, 2.98], [6.48, 3.14, 9.97], [4.59, 7.38, 9.42], [0.95, 10.71, 3.84], [10.65, 8.82, 2.89], [9.46, 3.85, 2.98], [3.84, 4.99, 4.96], [7.52, 1.35, 0.12], [10.51, 10.79, 10.59], [2.7, 0.16, 10.81], [6.76, 6.81, 1.69], [0.59, 1.07, 0.88], [2.21, 0.72, 8.26], [1.99, 2.95, 9.08], [3.26, 4.05, 1.71], [0.06, 3.69, 4.57], [3.6, 1.37, 5.02], [4.13, 10.45, 1.45], [11.18, 6.18, 3.8], [11.15, 1.77, 3.08]], "Ta": [[11.0, 3.23, 7.36], [8.1, 4.28, 0.35], [5.87, 4.84, 6.07], [8.08, 6.93, 7.15], [5.58, 8.81, 3.02], [9.73, 11.16, 2.08], [3.79, 6.38, 0.78], [9.22, 6.41, 2.32], [6.69, 8.97, 8.66], [8.18, 7.16, 10.53], [11.05, 6.96, 7.0], [7.5, 2.06, 2.61], [4.92, 3.28, 3.47], [9.61, 5.23, 8.93], [2.76, 7.77, 7.32], [8.08, 10.02, 11.0], [10.37, 8.57, 0.45], [7.66, 10.65, 4.01], [1.08, 7.0, 1.37], [8.31, 10.33, 6.64], [1.29, 9.43, 9.45], [9.39, 1.9, 4.98], [9.45, 5.12, 5.48], [4.88, 1.8, 0.77], [4.11, 7.49, 4.92], [3.03, 3.18, 6.84], [3.99, 10.1, 8.8], [5.31, 10.2, 5.99], [2.49, 1.34, 2.53], [5.17, 0.51, 3.38], [10.96, 0.25, 7.7], [9.27, 2.16, 9.7], [1.41, 5.22, 8.58], [6.44, 0.88, 8.51], [9.73, 8.76, 8.71], [7.07, 6.59, 4.22], [1.1, 1.52, 5.39], [7.91, 3.62, 7.5], [1.4, 8.19, 4.38], [0.68, 3.93, 1.93], [1.6, 5.43, 5.69], [6.47, 1.67, 5.6], [1.54, 9.97, 1.54], [6.34, 5.6, 8.76], [2.44, 10.36, 6.26], [3.99, 4.2, 10.01], [5.65, 8.63, 0.21], [9.46, 8.11, 4.9]]}}, "density": {"method": "The volume that VASP's r²SCAN gave after the learned potential's quench.", "known_error": "Against 31 measured amorphous metals it was 3% high on average, and its root-mean-square error in a change was 9%.", "g_per_cm3": 13.8}, "resistivity": {"method": "Calculated by the Kubo–Greenwood formula, in r²SCAN without spin, by our plane-wave PAW DFT code, at 500 eV on a shifted 3×3×3 mesh. The formula's delta function is broadened to a half-width of 0.1 eV at 1/e of its height. The conductivity is averaged over the axes. The structure is VASP's relaxed one, with no thermal motion, so the temperature enters only by the Fermi function. Spin–orbit coupling, localisation beyond the cell, and a real sample's impurities, voids and surfaces are left out.", "known_error": "It narrowly missed our bar on 93 measured amorphous metals with under 40% of Mn, Fe and Co. It was about 10% low on average, and the root-mean-square error of the logarithm was 26% (32% among films), against 53% for one constant. By a split made afterwards, the 71 that are based on transition metals give 21% against 28%, with 83% of clearly different pairs in the right order, where our bar is 85%. All ten that measure over 300 µΩ cm came out at 0.4 to 0.7 of that. Only one of the 93 held nitrogen, and none was a boride or phosphide of an early transition metal.", "cautions": ["Some of these results are doubtful; see the notes after them."], "at_300_k_microohm_cm": 160.0, "at_other_broadenings_microohm_cm": {"0.05 eV": 171.0, "0.2 eV": 154.0, "0.4 eV": 147.0}, "notes_on_the_results": {"cautions": ["In this cell, the program found no broadening at which the conductivity is level at 300 K.", "Among the checked alloys that were calculated at 100 to 200 µΩ cm, one constant did as well as this method (22%), so a small difference from another such alloy may not be real."]}}, "density_of_states": {"method": "Our sums over the same levels, in r²SCAN without spin, by our plane-wave PAW DFT code, each broadened by exp(−x²/s²) with s = 0.15 eV, and counting both spins.", "known_error": "It wasn't checked against measurements. A measured Sommerfeld coefficient is larger than the bare one, by the electrons' coupling to vibrations and spins.", "at_the_fermi_level_per_ev_and_atom": 0.82}, "run_times": ["r²SCAN ground state and Kubo–Greenwood sums in our DFT code (98 atoms): 339 s on 16 vCPUs (AMD EPYC)."]}